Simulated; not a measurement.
{"formula": "Ba(PF6)F", "space_group": "P-1", "property": "point defect", "of": {"defect": "Na on Ba's site"}, "method": {"name": "DD-RSH-CAM supercell at one k-point, with the atoms held where r²SCAN left them after a search in PBEsol, and corrected for its size", "program": "VASP 6.6.1, with our DFT code for the band gap and the permittivities, and pydefect 0.10.1 for the correction", "known_error": "Four deep acceptors' levels were 0.4 to 1.2 eV deeper than measured."}, "notes": ["Charges from +1 to −1 were calculated, in a supercell of 90 atoms whose images lie 10.7 Å apart. There, at one mean-value k-point, away from Γ, VASP relaxed eleven defect structures with PBEsol, and then, with r²SCAN, the best at each charge that the defect held. A relaxation stops, often at its first step in the second functional, once it is predicted to gain under 4 meV more in the first or 8 meV in the second, and that gain is counted. One that runs out of steps may have up to 50 meV left. The size correction (after Kumagai and Oba) uses a static permittivity of 6.5 to 7.9 by axis.", "VASP then ran DD-RSH-CAM on four of the defect's structures and on the perfect cell, with the atoms held. Those are the states that were stable in r²SCAN or might become so, and the hybrid hasn't tested any other charge. The valence-band top is the perfect cell's highest level, moved by r²SCAN's step from its k-point to the true top, and the gap of 12.8 eV is DD-RSH-CAM's by our DFT code. DD-RSH-CAM's share of exact exchange falls from 100% at short range to 48% at long range, which is the inverse of the crystal's electronic permittivity, and is half way between at 0.3 Å.", "This Na has no valence electron left to give once the defect's charge is −1, so at +1 the further holes are on the host's atoms. Only the nearest neighbours are listed, so longer bonds may be left out.", "The remaining notes are on the crystal's structure and ground state.", "The gap of a halide in r²SCAN is typically 25 to 35% too narrow, by our tests."], "caution": "Some of these results are doubtful; see the notes after them.", "structure": {"cell": {"a": 4.705, "b": 7.306, "c": 7.516, "alpha": 106.23, "beta": 102.12, "gamma": 90.3}, "sites": [["Ba", "2i", 0.1691, 0.3317, 0.2772], ["P", "2i", 0.3576, 0.1907, 0.7951], ["F", "2i", 0.1096, 0.0691, 0.8459], ["F", "2i", 0.1492, 0.1808, 0.5941], ["F", "2i", 0.2149, 0.386, 0.8942], ["F", "2i", 0.2837, 0.5905, 0.5946], ["F", "2i", 0.3951, 0.6865, 0.2478], ["F", "2i", 0.4367, 0.7954, 0.9973], ["F", "2i", 0.5048, 0.0045, 0.2964]], "relaxed_in": "r²SCAN", "starting_structure": "a guess, made by putting other elements into another crystal's structure, and relaxing or resizing it with learned potentials"}, "values": {"host_band_gap_eV": 12.8, "stable_charges": [1, 0, -1], "further_charges_may_be_stable": true, "transition_levels": [{"charges": "+1/0", "above_valence_band_eV": 2.02, "below_conduction_band_eV": 10.78}, {"charges": "0/-1", "above_valence_band_eV": 4.14, "below_conduction_band_eV": 8.66}]}, "ground_state": {"method": "r²SCAN", "program": "our DFT code", "energy_above_hull_meV_per_atom": 0, "magnetic_order": "none"}, "notes_on_the_results": {"notes": ["As the Fermi level rises through the gap, the defect's charge goes from +1 to 0, then −1. (+1/0) lies 2.02 eV above the valence-band top and 10.78 eV below the conduction-band bottom. (0/−1) lies 4.14 eV above the valence-band top and 8.66 eV below the conduction-band bottom.", "Counting from the valence-band top, the study from r²SCAN's energies, in HSE06's gap of 8.7 eV, has (0/−1) at 2.90 eV. That puts (0/−1) 5.78 eV below HSE06's conduction-band bottom. That study's energy at a charge of 0 isn't plain r²SCAN's, whose self-interaction tends to spread a carrier. The trapped hole's energy is taken from its orbital, as calculated in the same structure without that carrier.", "At a charge of −1, it has 6 F at 2.18 to 3.03 Å, where Ba had 9 F at 2.52 to 3.06 Å (of which 3 F are now 3.40 to 3.59 Å away), and lies 0.6 Å off the site. At a charge of 0, with one unpaired electron and 71% of the atoms' spin on one F, it has 7 F at 2.16 to 3.06 Å, where Ba had 9 F at 2.52 to 3.06 Å (of which 2 F are now 3.11 to 3.59 Å away), and lies 0.7 Å off the site, and one F atom has moved 0.8 Å towards the defect's site. At a charge of +1, it has 8 F at 2.24 to 3.05 Å, where Ba had 9 F at 2.52 to 3.06 Å (of which 3 F are now 3.09 to 3.69 Å away), and lies 1.0 Å off the site, and 2 F atoms have moved 1.0 to 1.4 Å towards the defect's site, and two F have formed a bond of 1.70 Å.", "At a charge of +1, DD-RSH-CAM leaves a force of 1.8 eV/Å, net of any in the perfect cell, on an atom, so that state might gain up to some tenths of an eV by relaxing. With self-interaction taken out, the study in r²SCAN traps a hole 2.90 eV from the valence-band top, at a charge of 0. Methods can differ by half an eV or more on such a carrier, even on one structure.", "No starting structure put a second hole into the first one's distortion, so a state with two may lie lower than any here, which would deepen its level or add one.", "In the study in r²SCAN, the last hole at a charge of +1 is bound hardly more deeply, if at all, than one that traps itself in the perfect crystal, which gains 1.88 eV with its self-interaction avoided. So it may belong or pass to the host, and that charge may not be stable. In our tests on seven alkali halides, DD-RSH-CAM's gap was within 0.45 eV of the measured one in five, and 0.8 and 1.3 eV too wide in the two fluorides. So this gap may be too wide, and levels may lie nearer one edge or both than is given."]}, "run_times": {"this_property": ["Our DFT code, r²SCAN DFPT permittivity and Born charges with their ground state (18 atoms, 45 k-points, further k-points of its own for the field's response): 12 s on 16 vCPUs (AMD EPYC).", "Our DFT code, RPA@r²SCAN dielectric matrix at one q-point with its ground state (18 atoms, 2 k-points, 1,009 empty bands, 150 eV screening cutoff): 23 s on 16 vCPUs (Intel Xeon).", "Our DFT code, DD-RSH-CAM single point (18 atoms, 24 k-points): 77 s on 16 vCPUs (Intel Xeon).", "Our DFT code, r²SCAN single point (18 atoms, 45 k-points): 16 s on 4 vCPUs (Intel Xeon).", "Our DFT code, HSE06 single point (18 atoms, 24 k-points): 69 s on 16 vCPUs (Intel Xeon).", "Our DFT code, r²SCAN single point with band energies (18 atoms, 96 k-points, bands at 4 k-points): 17 s on 16 vCPUs (Intel Xeon).", "Our DFT code, r²SCAN DFPT Γ-point phonons, permittivity and Born charges with their ground state (18 atoms, 45 k-points, further k-points of its own for the field's response): 32 s on 16 vCPUs (AMD EPYC).", "pydefect, finite-size charge corrections, 23 runs: 2 to 4 s each on 4 vCPUs, summing to 66 s.", "Its runs, timed or not, include those on the perfect crystal, and the semilocal search for the defect's structures."]}}